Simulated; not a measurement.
{"formula": "Nb14RhGa", "space_group": "Cmmm", "property": "plasma frequency and Fermi velocity", "method": {"name": "r²SCAN", "program": "The DFT code and BoltzTraP2 26.3.1", "known_error": "In our tests on 28 metals, its plasma frequencies missed the measured ones by 13% in the median and were mostly too high, most of all in the magnets Fe and FeSn, at 1.7 and 2.6 times the measured."}, "notes": ["BoltzTraP2 interpolated the bands from 2316 irreducible k-points. The sums over the Fermi surface are at 300 K, without spin–orbit coupling. The plasma frequency is Drude's, unscreened. All electrons are taken to have one mean free path λ, which isn't calculated. Correlations that make electrons heavier are left out."], "structure": {"cell": {"a": 6.693, "b": 9.161, "c": 9.147}, "sites": [["Nb", "2a", 0, 0, 0], ["Nb", "2b", 0.5, 0, 0], ["Nb", "4e", 0.25, 0.25, 0], ["Nb", "4f", 0.25, 0.25, 0.5], ["Nb", "8n", 0, 0.2451, 0.2577], ["Nb", "8o", 0.2578, 0, 0.2545], ["Rh", "2c", 0.5, 0, 0.5], ["Ga", "2d", 0, 0, 0.5]], "relaxed_in": "r²SCAN", "starting_structure": "a calculated one from the Alexandria database"}, "values": {"plasma_frequency_eV": 4.52, "rms_fermi_velocity_1e5_m_per_s": 3.95, "resistivity_times_mean_free_path_1e-16_ohm_m2": 10.3, "lowest_plasma_frequency_eV": 3.69, "highest_plasma_frequency_eV": 5.58, "resistivity_times_mean_free_path_along_best_axis_1e-16_ohm_m2": 6.9, "resistivity_times_mean_free_path_along_worst_axis_1e-16_ohm_m2": 16.1}, "ground_state": {"method": "r²SCAN", "program": "dft", "energy_above_hull_meV_per_atom": 43, "magnetic_order": "none"}, "notes_on_the_results": {"notes": ["The plasma frequency is 5.58 eV along a, 4.05 along b and 3.69 along c, with a root mean square of 4.52. On their own k-mesh, these sums have 0.88 states per eV and atom at the Fermi level.", "The resistivity times λ is 6.90 × 10⁻¹⁶ Ω m² along a, 11.8 along b and 16.1 along c, with a harmonic mean of 10.3."]}, "run_times": {"this_property": ["r²SCAN single point with band energies, 11 runs (16 atoms, 144 k-points): from 15 s (bands at 55 k-points) to 1.7 min (bands at 772 k-points) on 16 vCPUs, summing to 9.4 min.", "BoltzTraP2, band interpolation and Boltzmann transport, 5 runs (16 atoms): from 6 s (14 bands, 55 irreducible k-points) to 63 s (16 bands, 2,316 irreducible k-points) on 4 vCPUs (AMD EPYC), summing to 1.7 min.", "Together these used 2.6 vCPU-hours."]}}